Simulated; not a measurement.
{"formula": "HgGeSe", "space_group": "P3m1", "property": "quasiparticle band gap", "method": {"name": "G₀W₀ from HSE06, without phonons or spin–orbit coupling, but for the values that name the coupling", "program": "dft", "known_error": "In our tests on six crystals whose gaps in r²SCAN are too narrow to start from, G₀W₀ from HSE06 without spin–orbit coupling was 0.1 to 0.5 eV wider than the measured gap."}, "notes": ["For the gap with spin–orbit coupling, each band edge is moved as the coupling moves it in r²SCAN.", "The DFT code gives the quasiparticle levels, and our own scripts extrapolate them in plane waves and k-points and interpolate them onto a denser mesh of k-points.", "Coordinates of k are in the reciprocal axes of the conventional cell."], "values": {"band_gap_eV": 0.77, "gap_type": "indirect", "valence_top_at": "Γ", "conduction_bottom_at": "M", "least_direct_gap_eV": 1.71, "least_direct_gap_at": "Γ", "numerical_error_eV": 0.08, "quasiparticle_weight_at_valence_top": 0.78, "quasiparticle_weight_at_conduction_bottom": 0.8, "gap_between_the_same_states_in_HSE06_eV": 0.33, "gap_between_the_same_states_with_bare_exchange_eV": 3.9, "band_gap_with_spin_orbit_eV": 0.65, "valence_top_with_spin_orbit_at": "near k = (0.03, 0.03, 0)", "least_direct_gap_with_spin_orbit_eV": 1.65}, "structure": {"cell": {"a": 3.623, "c": 7.21}, "sites": [["Hg", "1a", 0, 0, 0], ["Ge", "1b", "1/3", "2/3", 0.3781], ["Se", "1c", "2/3", "1/3", 0.5767]], "relaxed_in": "r²SCAN+rVV10", "starting_structure": "a calculated one from the Alexandria database"}, "ground_state": {"method": "r²SCAN+rVV10", "program": "dft", "energy_above_hull_meV_per_atom": 97, "band_gap_eV": 0.17, "band_gap_with_spin_orbit_eV": 0.06, "magnetic_order": "none"}, "notes_on_the_results": {"notes": ["On 192 k-points, with the screening and the empty bands cut off at 100 eV, G₀W₀'s gap is an unconverged 0.43 eV. Extrapolating the mesh, from 72 and 192 points, changes that by +0.02 eV. Extrapolating the basis, by runs with harder PAW files and cutoffs of up to 400 eV on a coarser mesh, and by a remainder that is fitted to higher cutoffs in small cells, changes it by +0.32 eV. The numerical error is about ±0.08 eV, mostly from the basis.", "The remaining notes are on the crystal's structure and ground state.", "Another structure of this formula, one from Alexandria in space group P2_1/m, lies 25 meV per atom below the crystal."]}, "run_times": {"this_property": ["G₀W₀@HSE06 quasiparticle energies with their ground state, 2 runs (3 atoms, 211 bands, 100 eV screening cutoff): 13 s (9 k-points) and 45 s (72 k-points) on 4 vCPUs (Intel Xeon).", "G₀W₀@HSE06 quasiparticle energies with their ground state, 4 runs (3 atoms): from 11 s (9 k-points, 419 bands, 165 eV screening cutoff) to 82 s (9 k-points, 1,514 bands, 400 eV screening cutoff) on 16 vCPUs (Intel Xeon), summing to 2.6 min.", "r²SCAN+rVV10 single point with band energies, 2 runs (3 atoms, 375 k-points): 7 s (bands at 2 k-points) and 10 s (bands at 30 k-points) on 4 vCPUs (Intel Xeon).", "r²SCAN single point, 2 runs (3 atoms): 7 s (196 k-points) and 9 s (500 k-points) on 4 vCPUs (AMD EPYC).", "r²SCAN single point with band energies, 4 runs (3 atoms, 375 k-points): from 8 s (bands at 23 k-points) to 18 s (bands at 208 k-points) on 4 vCPUs (AMD EPYC), summing to 43 s.", "r²SCAN+SOC single point with band energies (3 atoms, 243 k-points, with a search for the band edges over many further k-points): 17 s on 4 vCPUs (Intel Xeon).", "r²SCAN single point with band energies (3 atoms, 375 k-points, bands at 2 k-points): 7 s on 4 vCPUs (Intel Xeon).", "Together these used 52 vCPU-minutes."]}}